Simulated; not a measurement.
{"formula": "YMg2Al2", "space_group": "I4/mmm", "property": "electric field gradients and quadrupole couplings", "method": {"name": "r²SCAN", "program": "dft", "known_error": "In our tests on 74 crystals, 83 quadrupole couplings of various elements lay typically 10% from the measured ones, and within 25% four times in five, though small ones can be far off."}, "notes": ["The gradients are for atoms at rest. Vzz is the tensor's principal value of largest size. A coupling is the size of eQVzz/h, for the isotope's tabulated quadrupole moment Q (Stone, IAEA, INDC(NDS)-0833, 2021)."], "caution": "Some of these results are doubtful; see the notes after them.", "structure": {"cell": {"a": 4.298, "c": 12.153}, "sites": [["Y", "2a", 0, 0, 0], ["Mg", "4d", 0, 0.5, 0.25], ["Al", "4e", 0, 0, 0.3983]], "relaxed_in": "r²SCAN", "starting_structure": "a calculated one from the Alexandria database"}, "values": {"sites": {"Y": {"Vzz_1e21_V_per_m2": 4.35, "asymmetry": 0.0}, "Mg": {"Vzz_1e21_V_per_m2": -0.58, "asymmetry": 0.0, "isotope": "25Mg", "quadrupole_coupling_size_MHz": 2.8, "highest_NQR_line_MHz": 0.841}, "Al": {"Vzz_1e21_V_per_m2": -0.63, "asymmetry": 0.0, "Vzz_axis": "along c (towards a neighbouring Al)", "isotope": "27Al", "quadrupole_coupling_size_MHz": 2.22, "highest_NQR_line_MHz": 0.665}}}, "ground_state": {"method": "r²SCAN", "program": "dft", "energy_above_hull_meV_per_atom": 131, "magnetic_order": "none"}, "notes_on_the_results": {"notes": ["By Löwdin's projections, Al's p orbital along the axis of Vzz holds 1.03 electrons, and the two across it 1.05 each on average. These counts move charge from anions to cations, so they compare only between sites with like neighbours, and to about 0.03 electron. In our tests an imbalance of under 0.2 electron followed the gradient poorly.", "At Y and Mg, a coarser mesh of k-points may change the gradient by up to a quarter, or by 0.04 × 10²¹ V/m² where it is small."]}, "run_times": {"this_property": ["r²SCAN single point with electric field gradients (5 atoms, 4,000 k-points): 4 s on 16 vCPUs (AMD EPYC).", "r²SCAN single point with electric field gradients (5 atoms, 1,728 k-points): 9 s on 4 vCPUs (Intel Xeon).", "r²SCAN single point (5 atoms, 800 k-points): 5 s on 4 vCPUs (AMD EPYC).", "Together these used 2.0 vCPU-minutes."]}}